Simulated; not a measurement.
{"formula": "Sc2Fe2Ga", "space_group": "Immm", "property": "magnetic ground state among collinear orders", "method": {"name": "r²SCAN", "program": "dft", "known_error": "On metals of V to Ni other than oxides and halides in our tests, it told rightly whether a magnet has a net moment or is an antiferromagnet in 82 of 96, made strong magnets' net moments 14% too large on average, and gave moments to 13 of 22 that have no magnetic order. Its competing phases and elements may have used any of our builds. Put on one zero, their energies agreed within 0.13 meV per atom in nine of ten, but about one magnetic run in fifty ended in another state."}, "notes": ["The moments are spins alone, and a site's is that within a sphere whose radius is about 0.4 of its atom's shortest bond.", "r²SCAN puts the magnetic metals Cr, Fe and Co too low in energy beside many of their compounds, so one that has been made can seem unstable, most of all where that element is among its competing phases.", "Plain r²SCAN's moments in the antiferromagnetic metals that we tested were about right where the measured ones are large, but 1 to 2 μB too high where those are about 2 μB or less. Plain r²SCAN also gives moments, small or large, to many metals that have no magnetic order."], "caution": "Some of these results are doubtful; see the notes after them.", "structure": {"cell": {"a": 4.157, "b": 5.084, "c": 7.907}, "sites": [["Sc", "4i", 0, 0, 0.3059], ["Fe", "4g", 0, 0.2662, 0], ["Ga", "2b", 0, 0.5, 0.5]], "relaxed_in": "r²SCAN", "starting_structure": "a calculated one from the Alexandria database"}, "values": {"magnetic_order": "antiferromagnetic", "kind_of_order_is_decided_in_this_method": true, "net_moment_μB_per_formula_unit": 0.0, "site_moments_μB": {"Sc": [0.14, -0.14], "Fe": [2.2, -2.2], "Ga": [0.07, -0.07]}, "list_of_orders": [{"order": "the ground state's order (spins opposed in none of the Fe–Fe pairs at 2.33 Å, none at 2.78 Å, none at 4.06 Å and all at 4.54 Å)", "energy_meV_per_magnetic_atom": -47}, {"order": "spins opposed in none of the Fe–Fe pairs at 2.33 Å, all at 2.78 Å, all at 4.06 Å and half at 4.54 Å", "energy_meV_per_magnetic_atom": -15.6}, {"order": "spins opposed in none of the Fe–Fe pairs at 2.33 Å, all at 2.78 Å, none at 4.06 Å and half at 4.54 Å", "energy_meV_per_magnetic_atom": -14.7}, {"order": "spins opposed in none of the Fe–Fe pairs at 2.33 Å, none at 2.78 Å, all at 4.06 Å and half at 4.54 Å", "energy_meV_per_magnetic_atom": -2.6}, {"order": "parallel spins", "energy_meV_per_magnetic_atom": 0}, {"order": "spins opposed in all of the Fe–Fe pairs at 2.33 Å, none at 2.78 Å, none at 4.06 Å and half at 4.54 Å", "energy_meV_per_magnetic_atom": 49}]}, "ground_state": {"method": "r²SCAN", "program": "dft", "energy_above_hull_meV_per_atom": 180}, "notes_on_the_results": {"notes": ["By their coarse meshes of k-points, the list's energies can be several meV off.", "Spins are parallel out to 4.16 Å, and opposed in all of the Fe–Fe pairs at 4.47 Å and in none at 4.79 Å. The spins form alternating (001) layers, 4.0 Å apart.", "This is the lowest state found from 17 collinear starts. The list's distances and energies, per Fe, are from rougher runs with fewer k-points, on the structure relaxed from parallel spins. With the two compared states relaxed and with the full k-points, this state lies 66 meV per Fe below parallel spins. The list leaves out further states, from +105 up."]}}